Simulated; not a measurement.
{"material": "amorphous TiO₂", "defect": "interstitial Co", "method": "These results are calculated by density functional theory, in the hybrid HSE06 unless a key names another functional. The film is modelled by 6 periodic cells, with no surface, which were chosen from 8 for a low energy and a wide gap. First the learned potential PET-MAD-S 1.6 quenched them from the melt at about 50 K/ps, with springs to keep hot anions from pairing. r²SCAN then aged each by keeping whichever of over 100 local disturbances lowered it, and r²SCAN+rVV10 relaxed it to zero stress. Plain r²SCAN then relaxed its atoms once more. Each site is a random hollow of a cell. The film only relaxes about the defect, and isn't melted or annealed with it, so an impurity that was there during growth may be bonded otherwise. The search can move the defect by a bond or more, and to another place at each charge. Our plane-wave PAW DFT code relaxed each charge at fixed volume and spin, first in r²SCAN (500 eV) from distorted starts and from the neighbouring charges' structures, and then in HSE06 (450 eV) from the best of those, and at some sites also from the bond that two holes make in the cell with nothing added, at Γ. Spin–orbit coupling and zero-point motion are left out. Charged cells have Kumagai and Oba's correction, and vertical levels that of Gake et al., both in our own code, with the film's dielectric constants from perturbation theory in r²SCAN, at Γ in one to three of its cells. A carrier that is trapped away from the defect gets a point charge of its own, even in a neutral cell. Where such a neutral has one pair and no spin, the defect's point charge is shifted by the dipole of the ions' moves. With a distant carrier the correction is rough, and can be off by more than the error stated below.", "known_error": "In our tests, mostly on vacancies, H and main-group guests in oxides and nitrides, a site's thermodynamic level in HSE06 moved by 0.05 eV in VASP at the same structures (root mean square), by 0.2 in a cell four times as large, and by 0.2 with 60% more starts, which moved a mean of six sites by 0.1. Most hardly moved, and a few by 1 eV or more. Those starts moved HSE06's vertical levels by 0.4 eV, and formation energies in both HSE06 and r²SCAN by 0.2, apart from two sites in Si₃N₄. Where we compared them, HSE06's gaps of such cells lay from about 1.5 eV under measured ones (SiO₂ and AlN) to about 1 over (Nb₂O₅), so whether a level near an edge is in a real film's gap isn't settled.", "check_against_measurements": "In HSE06, eleven vertical levels in amorphous oxides were 0.9 eV from measured absorption, photoemission and detrapping energies (root mean square), which misses our bar of 0.6, though an absorption also has the attraction that these leave out. The error in a change was 1.2 eV, against 2.1 for predicting none. HSE06's thermodynamic levels in two silicate glasses failed against redox potentials in melts: under 80% of pairs were in order, and changes were worse than predicting none. A melt compensates each charge and these cells don't, and the errors follow the defect's charge, by about 1 eV for each unit.", "definitions": "A level is the Fermi level at which two relaxed charges are equal in energy, whatever barrier lies between them. A vertical level keeps the atoms of its first charge, and has no attraction between electron and hole. Each method's edges are its own highest filled and lowest empty levels of the same cell with nothing added. They can be tail states, and they and the film's own traps can lie on the miscoordinated atoms that a fast quench leaves. U is the level at which a charge gains an electron less that at which it loses one. It is given only at sites where every carrier is on or beside the defect, and the spin on the Co changes in both steps with no bond between anions made or broken, so its mean needn't be the difference of the mean levels. A carrier counts as spread if under about half of it lies in a sphere of 15 atoms' volume. So small a cell can't hold a shallow, hydrogen-like state. A state with no unpaired electron is spin-restricted. Each method has its own state of each charge, which is the lowest that it found before any correction, except that one with a spread carrier has to be 0.7 eV lower to count, and one with a carrier trapped elsewhere 0.5 eV. Charges that weren't tried can be lower, as the film itself can trap further carriers. A bond is any contact within 0.45 Å of the covalent radii's sum that no third atom bridges at over 80°. But two cations, or two anions, that have two N or O neighbours in common count as bonded only if they share a filled orbital near the gap. Formation energies have the Fermi level at the method's own valence edge, and exchange atoms with fcc Co. They leave out what the glass itself gained, where undoing the defect shows a gain. If the Co held all the change, its formal valence would be the charge. An atom's spin or share is that in its Voronoi cell. Where a state lists contacts between the film's cations, two that have an N or O neighbour in common appear only if they share a filled orbital near the gap. A real bond can be missing from that list.", "charges_tried": ["+4", "+3", "+2", "+1", "0"], "site": "3 of 6", "place_angstrom": [3.65, 4.87, 6.87], "the_host_cells_atoms_by_number_of_bonds_in_r2scan": {"O": {"2": 15, "3": 51, "4": 6}, "Ti": {"5": 11, "6": 23, "7": 2}}, "structure_before_relaxing_made_from_the_r2scan_host": {"lattice_angstrom": [[10.487, 0.106, 0.014], [0.114, 10.981, 0.241], [0.017, 0.239, 10.713]], "positions_angstrom": {"O1": [6.76, 10.45, 10.22], "O2": [5.53, 4.83, 2.28], "O3": [4.77, 5.55, 10.15], "O4": [4.25, 8.07, 8.54], "O5": [6.57, 1.28, 1.33], "O6": [2.35, 3.66, 6.35], "O7": [2.44, 10.53, 4.53], "O8": [7.01, 5.62, 9.1], "O9": [0.89, 9.74, 0.11], "O10": [2.96, 9.18, 2.09], "O11": [5.14, 6.14, 7.32], "O12": [2.54, 11.28, 7.85], "O13": [1.26, 11.02, 2.43], "O14": [10.51, 5.24, 1.99], "O15": [5.25, 8.4, 5.93], "O16": [8.03, 5.24, 6.68], "O17": [10.33, 3.77, 10.89], "O18": [1.51, 1.32, -0.18], "O19": [10.34, 4.93, 7.31], "O20": [3.52, 6.74, 1.22], "O21": [10.3, 7.32, 6.8], "O22": [0.78, 2.41, 7.95], "O23": [7.03, 9.34, 4.1], "O24": [3.74, 6.77, 4.85], "O25": [6.07, 3.58, 7.82], "O26": [4.7, 3.18, 0.64], "O27": [0.74, 2.7, 3.22], "O28": [9.84, 6.08, 9.46], "O29": [2.83, 9.12, 6.83], "O30": [0.33, 7.08, 0.6], "O31": [8.21, 10.33, 1.95], "O32": [8.21, 3.77, 2.57], "O33": [4.35, 1.87, 6.59], "O34": [9.52, 1.55, 1.7], "O35": [2.28, 6.34, 6.64], "O36": [9.49, 0.78, 10.05], "O37": [1.32, 7.17, 3.48], "O38": [3.7, 0.89, 0.93], "O39": [1.83, 5.41, 9.43], "O40": [3.73, 10.24, 10.18], "O41": [3.15, 4.97, 3.31], "O42": [10.23, 10.97, 6.58], "O43": [1.46, 1.49, 5.5], "O44": [0.58, 9.13, 5.17], "O45": [6.75, 1.93, 5.93], "O46": [3.51, 2.12, 3.72], "O47": [2.32, 4.02, 0.86], "O48": [6.95, 8.31, 8.52], "O49": [8.75, 9.08, 10.48], "O50": [0.47, 4.95, 4.96], "O51": [6.54, 6.06, 4.81], "O52": [5.69, 9.83, 1.75], "O53": [7.14, 3.56, 0.11], "O54": [5.52, 7.39, 3.0], "O55": [8.14, 7.61, 2.1], "O56": [1.34, 7.93, 8.83], "O57": [5.59, 1.83, 9.49], "O58": [9.43, 2.62, 5.8], "O59": [5.1, 4.12, 5.14], "O60": [5.49, 11.17, 4.68], "O61": [5.88, 7.73, 0.26], "O62": [5.42, 10.62, 7.65], "O63": [3.34, 3.02, 9.01], "O64": [6.24, 2.22, 3.41], "O65": [7.73, 0.83, 7.91], "O66": [9.6, 9.26, 8.29], "O67": [8.37, 7.79, 5.57], "O68": [8.86, 3.25, 8.81], "O69": [8.22, 0.63, 4.18], "O70": [10.38, 9.05, 2.5], "O71": [9.11, 6.4, 3.88], "O72": [7.87, 10.01, 6.6], "Ti73": [10.1, 7.09, 2.41], "Ti74": [6.88, 0.27, 3.06], "Ti75": [0.61, 5.41, 10.81], "Ti76": [2.98, 2.71, 10.76], "Ti77": [8.49, 1.1, 5.98], "Ti78": [5.48, 0.38, 0.22], "Ti79": [4.95, 5.67, 3.89], "Ti80": [7.42, 7.51, 3.91], "Ti81": [9.43, 6.11, 5.74], "Ti82": [3.8, 7.49, 6.71], "Ti83": [4.58, 8.16, 1.65], "Ti84": [1.9, 1.37, 3.67], "Ti85": [1.07, 6.27, 8.04], "Ti86": [3.83, 9.94, 8.34], "Ti87": [7.85, 9.9, 8.75], "Ti88": [0.51, 3.39, 6.18], "Ti89": [2.47, 10.56, 0.81], "Ti90": [1.44, 9.22, 3.44], "Ti91": [6.04, 1.59, 7.64], "Ti92": [1.59, 10.61, 6.23], "Ti93": [5.01, 2.14, 4.78], "Ti94": [0.11, 8.61, 9.93], "Ti95": [6.15, 4.94, 6.49], "Ti96": [5.8, 7.1, 9.22], "Ti97": [2.7, 2.28, 7.46], "Ti98": [3.92, 4.97, 1.14], "Ti99": [9.79, -0.08, 1.13], "Ti100": [6.17, 9.84, 5.77], "Ti101": [9.58, 9.05, 6.4], "Ti102": [9.91, 3.35, 2.09], "Ti103": [5.78, 3.96, 9.72], "Ti104": [6.61, 3.27, 1.87], "Ti105": [2.11, 5.84, 4.5], "Ti106": [8.69, 4.97, 8.52], "Ti107": [7.34, 8.94, 0.95], "Ti108": [10.29, 2.3, 9.58], "Co109": [3.65, 4.87, 6.87]}}, "gap_in_hse06_ev": 4.27, "gap_in_r2scan_ev": 3.01, "levels": [{"charges": "+4/+3", "above_valence_edge_in_hse06_ev": 1.51, "below_conduction_edge_in_hse06_ev": 2.76, "above_valence_edge_in_r2scan_ev": 0.47, "notes_on_hse06": ["Here a carrier lies mainly on the film's atoms beyond the defect's first neighbours at charge +4, in a trap that the film has anyway or that the defect made."]}, {"charges": "+3/+2", "above_valence_edge_in_hse06_ev": 1.36, "below_conduction_edge_in_hse06_ev": 2.91, "above_valence_edge_in_r2scan_ev": 0.95}, {"charges": "+2/+1", "above_valence_edge_in_hse06_ev": 3.47, "below_conduction_edge_in_hse06_ev": 0.8, "above_valence_edge_in_r2scan_ev": 2.84, "notes_on_hse06": ["Here a carrier lies mainly on the film's atoms beyond the defect's first neighbours at charge +1, in a trap that the film has anyway or that the defect made."]}, {"charges": "+1/0", "above_valence_edge_in_hse06_ev": 3.65, "below_conduction_edge_in_hse06_ev": 0.62, "above_valence_edge_in_r2scan_ev": 2.85, "notes_on_hse06": ["Here a carrier lies mainly on the film's atoms beyond the defect's first neighbours at charge +1 and 0, in a trap that the film has anyway or that the defect made."]}, {"charges": "+4/+2", "above_valence_edge_in_hse06_ev": 1.43, "below_conduction_edge_in_hse06_ev": 2.83, "above_valence_edge_in_r2scan_ev": 0.71, "notes_on_hse06": ["Here a carrier lies mainly on the film's atoms beyond the defect's first neighbours at charge +4, in a trap that the film has anyway or that the defect made."]}], "vertical_levels": [{"from_charge": "+3", "to_charge": "+2", "above_valence_edge_in_hse06_ev": 2.4, "below_conduction_edge_in_hse06_ev": 1.87}, {"from_charge": "+2", "to_charge": "+3", "above_valence_edge_in_hse06_ev": 0.33, "below_conduction_edge_in_hse06_ev": 3.94}], "states_in_hse06": [{"charge": "+4", "unpaired_electrons": 3, "carriers": "some trapped elsewhere in the film", "lowest_of_the_charges_tried_at_fermi_levels": "below 1.43 eV", "formation_energy_in_r2scan_ev": -6.0, "correction_included_in_hse06_ev": 1.32, "bonds_of_the_added_Co": "O at 2.04, O at 2.04, O at 2.05, O at 2.15, O at 2.21, O at 2.33 Å", "new_bonds_between_anions": ["O34–O36 at 1.43 Å"], "atoms_with_most_spin": [{"atom": "Co109", "spin": 2.74}], "trapped_pairs": [{"what": "two holes, in a new bond", "mainly_on": [{"atom": "O34", "from_the_added_atom_angstrom": 6.6, "bonds": "O at 1.43, Ti at 1.91, Ti at 2.16 Å"}, {"atom": "O36", "from_the_added_atom_angstrom": 6.5, "bonds": "O at 1.43, Ti at 1.97, Ti at 2.03 Å"}]}], "other_minima": [{"uncorrected_energy_over_this_in_hse06_ev": 0.51, "unpaired_electrons": 5}, {"uncorrected_energy_over_this_in_hse06_ev": 0.51, "unpaired_electrons": 3}, {"uncorrected_energy_over_this_in_hse06_ev": 0.92, "unpaired_electrons": 3, "carriers": "on or beside the defect"}, {"uncorrected_energy_over_this_in_hse06_ev": 1.33, "unpaired_electrons": 5, "carriers": "on or beside the defect"}], "unpaired_electrons_tried_in_either_method": [1, 3, 5], "starts": {"HSE06": 5, "r²SCAN": 25}, "largest_force_ev_per_angstrom": 0.024, "relaxed_positions_of_atoms_that_moved_over_0.15_angstrom": {"O3": [4.69, 5.43, 9.95], "O6": [2.38, 3.69, 6.52], "O9": [0.69, 9.86, 0.1], "O11": [5.05, 5.96, 7.3], "O13": [1.11, 10.95, 2.45], "O15": [5.32, 8.28, 5.87], "O17": [10.38, 3.93, 10.8], "O20": [3.55, 6.71, 1.07], "O21": [10.41, 7.39, 6.65], "O24": [3.55, 6.56, 4.89], "O27": [0.64, 2.56, 3.07], "O34": [9.5, 1.51, 1.23], "O35": [2.45, 6.3, 7.07], "O36": [9.21, 1.26, 10.63], "O40": [3.52, 10.16, 10.12], "O41": [3.19, 4.96, 3.06], "O49": [8.75, 9.32, 10.54], "O56": [1.29, 8.1, 8.84], "Ti85": [0.96, 6.49, 8.05], "Ti99": [9.8, -0.38, 1.26], "Ti102": [9.96, 3.47, 2.01], "Ti105": [2.04, 5.77, 4.17], "Ti108": [10.33, 2.5, 9.58], "Co109": [3.41, 4.92, 8.22]}}, {"charge": "+3", "unpaired_electrons": 4, "carriers": "on or beside the defect", "formation_energy_in_r2scan_ev": -5.53, "correction_included_in_hse06_ev": 1.05, "bonds_of_the_added_Co": "O at 1.84, O at 1.85, O at 1.93, O at 1.97, O at 2.21 Å", "atoms_with_most_spin": [{"atom": "Co109", "spin": 3.19}, {"atom": "O35", "spin": 0.21, "from_the_added_atom_angstrom": 1.8, "bonds": "Co at 1.84, Ti at 1.87, Ti at 1.97 Å"}, {"atom": "O3", "spin": 0.2, "from_the_added_atom_angstrom": 1.8, "bonds": "Co at 1.85, Ti at 2.03, Ti at 2.19, Ti at 2.21 Å"}, {"atom": "O39", "spin": 0.12, "from_the_added_atom_angstrom": 1.9, "bonds": "Ti at 1.85, Ti at 1.93, Co at 1.93 Å"}], "other_minima": [{"uncorrected_energy_over_this_in_hse06_ev": 0.38, "unpaired_electrons": 2}, {"uncorrected_energy_over_this_in_hse06_ev": 2.03, "unpaired_electrons": 4, "carriers": "some trapped elsewhere in the film"}], "unpaired_electrons_tried_in_either_method": [0, 2, 4], "starts": {"HSE06": 4, "r²SCAN": 19}, "largest_force_ev_per_angstrom": 0.032, "relaxed_positions_of_atoms_that_moved_over_0.15_angstrom": {"O3": [4.65, 5.44, 9.88], "O11": [5.06, 5.95, 7.29], "O14": [10.67, 5.28, 2.07], "O20": [3.58, 6.67, 1.04], "O21": [10.46, 7.37, 6.67], "O24": [3.43, 6.49, 4.94], "O30": [0.17, 7.09, 0.59], "O34": [9.52, 1.58, 1.85], "O35": [2.52, 6.18, 7.31], "O36": [9.5, 0.92, 10.15], "O37": [1.3, 7.27, 3.34], "O41": [3.21, 4.94, 3.04], "O54": [5.33, 7.37, 3.04], "O63": [3.32, 3.21, 8.88], "Ti73": [10.02, 7.22, 2.37], "Ti85": [0.87, 6.42, 8.14], "Ti103": [5.94, 3.88, 9.77], "Ti105": [1.95, 5.75, 4.07], "Co109": [3.42, 5.15, 8.53]}}, {"charge": "+2", "unpaired_electrons": 3, "carriers": "on or beside the defect", "lowest_of_the_charges_tried_at_fermi_levels": "above 1.43 eV and below 3.47 eV", "formation_energy_in_r2scan_ev": -4.57, "correction_included_in_hse06_ev": 0.59, "bonds_of_the_added_Co": "O at 2.01, O at 2.03, O at 2.08, O at 2.17, O at 2.19, O at 2.35 Å", "atoms_with_most_spin": [{"atom": "Co109", "spin": 2.73}], "unpaired_electrons_tried_in_either_method": [1, 3], "starts": {"HSE06": 2, "r²SCAN": 14}, "largest_force_ev_per_angstrom": 0.041, "relaxed_positions_of_atoms_that_moved_over_0.15_angstrom": {"O3": [4.68, 5.43, 9.91], "O6": [2.38, 3.68, 6.51], "O11": [5.04, 5.95, 7.24], "O14": [10.68, 5.28, 2.06], "O20": [3.58, 6.71, 1.03], "O24": [3.47, 6.5, 4.89], "O35": [2.44, 6.29, 7.16], "O36": [9.48, 0.9, 10.15], "O37": [1.31, 7.26, 3.34], "O40": [3.6, 10.14, 10.13], "O41": [3.21, 4.95, 3.01], "O54": [5.36, 7.37, 3.02], "Ti85": [0.93, 6.43, 8.13], "Ti97": [2.68, 2.12, 7.37], "Ti105": [1.98, 5.75, 4.06], "Co109": [3.4, 4.9, 8.24]}}, {"charge": "+1", "unpaired_electrons": 4, "carriers": "some trapped elsewhere in the film", "lowest_of_the_charges_tried_at_fermi_levels": "above 3.47 eV and below 3.65 eV", "formation_energy_in_r2scan_ev": -1.73, "correction_included_in_hse06_ev": 0.33, "bonds_of_the_added_Co": "O at 1.99, O at 2.03, O at 2.08, O at 2.15, O at 2.17 Å", "atoms_with_most_spin": [{"atom": "Co109", "spin": 2.73}, {"atom": "Ti73", "spin": 0.79, "from_the_added_atom_angstrom": 6.7, "bonds": "O at 1.97, O at 1.99, O at 2.02, O at 2.06, O at 2.07, O at 2.17 Å"}], "other_minima": [{"uncorrected_energy_over_this_in_hse06_ev": 0.11, "unpaired_electrons": 4}], "unpaired_electrons_tried_in_either_method": [0, 2, 4], "starts": {"HSE06": 2, "r²SCAN": 15}, "largest_force_ev_per_angstrom": 0.02, "relaxed_positions_of_atoms_that_moved_over_0.15_angstrom": {"O3": [4.7, 5.43, 9.91], "O11": [5.05, 5.98, 7.27], "O14": [10.85, 5.25, 2.14], "O20": [3.57, 6.69, 1.03], "O21": [10.4, 7.37, 6.68], "O24": [3.56, 6.6, 4.9], "O27": [0.89, 2.79, 3.24], "O34": [9.53, 1.56, 1.91], "O35": [2.47, 6.28, 7.19], "O36": [9.49, 0.92, 10.18], "O40": [3.59, 10.16, 10.1], "O41": [3.21, 4.94, 3.01], "O54": [5.34, 7.39, 3.03], "O55": [7.99, 7.68, 2.16], "O70": [10.34, 9.22, 2.49], "Ti73": [9.99, 7.23, 2.38], "Ti79": [4.79, 5.7, 3.94], "Ti82": [3.79, 7.46, 6.54], "Ti85": [0.94, 6.46, 8.07], "Ti88": [0.49, 3.43, 6.33], "Ti97": [2.68, 2.11, 7.36], "Ti103": [5.93, 3.92, 9.75], "Ti105": [1.53, 5.48, 3.55], "Co109": [3.44, 4.91, 8.25]}}, {"charge": "0", "unpaired_electrons": 1, "carriers": "some trapped elsewhere in the film", "lowest_of_the_charges_tried_at_fermi_levels": "above 3.65 eV", "formation_energy_in_r2scan_ev": 1.12, "correction_included_in_hse06_ev": 0.06, "bonds_of_the_added_Co": "O at 1.97, O at 2.02, O at 2.09, O at 2.10, O at 2.15 Å", "atoms_with_most_spin": [{"atom": "Co109", "spin": 2.73}, {"atom": "Ti73", "spin": -0.79, "from_the_added_atom_angstrom": 6.6, "bonds": "O at 1.96, O at 1.97, O at 2.02, O at 2.05, O at 2.09, O at 2.17 Å"}, {"atom": "Ti79", "spin": -0.71, "from_the_added_atom_angstrom": 4.6, "bonds": "O at 1.93, O at 1.95, O at 2.04, O at 2.05, O at 2.06, O at 2.09 Å"}], "other_minima": [{"uncorrected_energy_over_this_in_hse06_ev": 0.0, "unpaired_electrons": 3}, {"uncorrected_energy_over_this_in_hse06_ev": 0.56, "unpaired_electrons": 1}, {"uncorrected_energy_over_this_in_hse06_ev": 0.56, "unpaired_electrons": 3}], "unpaired_electrons_tried_in_either_method": [1, 3], "starts": {"HSE06": 5, "r²SCAN": 21}, "largest_force_ev_per_angstrom": 0.041, "relaxed_positions_of_atoms_that_moved_over_0.15_angstrom": {"O3": [4.71, 5.44, 9.92], "O11": [5.01, 5.98, 7.22], "O14": [10.96, 5.27, 2.19], "O15": [5.22, 8.3, 5.81], "O20": [3.57, 6.66, 1.08], "O24": [3.29, 6.54, 4.86], "O27": [0.86, 2.74, 3.31], "O32": [8.34, 3.86, 2.64], "O34": [9.55, 1.6, 1.89], "O35": [2.44, 6.25, 7.23], "O36": [9.5, 0.94, 10.18], "O37": [1.31, 7.35, 3.34], "O40": [3.58, 10.14, 10.09], "O41": [3.19, 4.85, 3.01], "O54": [5.36, 7.42, 3.02], "O55": [8.01, 7.67, 2.13], "O56": [1.26, 8.05, 8.89], "O70": [10.33, 9.25, 2.49], "Ti79": [4.79, 5.71, 3.96], "Ti82": [3.71, 7.42, 6.49], "Ti85": [0.91, 6.44, 8.13], "Ti86": [3.82, 9.8, 8.28], "Ti97": [2.67, 2.1, 7.35], "Ti103": [5.94, 3.94, 9.75], "Ti104": [6.73, 3.33, 1.96], "Ti105": [1.72, 5.63, 3.74], "Co109": [3.46, 4.95, 8.31]}}]}